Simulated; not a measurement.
{"formula": "Ba3P14", "space_group": "P2_1/c", "property": "large polarons", "method": {"name": "r²SCAN, by Fröhlich's model and Feynman's solution of it, from the band masses, the Born charges and the vibrations at Γ", "program": "dft", "known_error": "In our tests on six simple semiconductors and halides, the electrons' coupling lay within 20% of the value that follows from measurements in five (listed by Devreese, arXiv:cond-mat/0004497) and was half of it in CuCl (whose measured phonon we took from memory), and holes, edges of d or f bands and compounds of Pb, Bi or Po weren't tested."}, "notes": ["Masses are in electron masses, at the polar phonons' energy from each band edge, and α is the Fröhlich coupling. The model leaves out short-range forces, which can trap a carrier whatever its α.", "Here k is in the reciprocal vectors of the cell that is given.", "The remaining notes are on the crystal's structure and ground state.", "The gap in r²SCAN is typically 20 to 30% too narrow, by our tests."], "values": {"electron_frohlich_coupling": 1.93, "electron_polaron_binding_meV": 28, "electron_polaron_mass_m_e": 1.1, "hole_frohlich_coupling": 2.54, "hole_polaron_binding_meV": 37, "hole_polaron_mass_m_e": 2.3, "mean_longitudinal_polar_phonon_meV": 14}, "structure": {"cell": {"a": 6.563, "b": 13.136, "c": 12.097, "beta": 122.28}, "sites": [["Ba", "2a", 0, 0, 0], ["Ba", "4e", 0.1783, 0.1518, 0.3841], ["P", "4e", 0.0534, 0.1512, 0.6494], ["P", "4e", 0.263, 0.2247, 0.1431], ["P", "4e", 0.2807, 0.011, 0.686], ["P", "4e", 0.296, 0.0864, 0.8557], ["P", "4e", 0.3732, 0.7141, 0.7258], ["P", "4e", 0.3884, 0.6815, 0.5525], ["P", "4e", 0.4083, 0.5632, 0.8142]], "relaxed_in": "r²SCAN", "starting_structure": "a measured one from the Crystallography Open Database"}, "ground_state": {"method": "r²SCAN", "program": "dft", "energy_above_hull_meV_per_atom": 0, "magnetic_order": "none"}, "notes_on_the_results": {"notes": ["ε∞ is 6.69 and ε₀ is 12.4, and 1/ε∞ − 1/ε₀, as a mean over directions, is 0.0682. The longitudinal polar modes that screen most lie between 7 and 30 meV. One mean stands for them only roughly.", "Electrons, at a point near k = (0, 0, 0.33): the conductivity mass is 0.75, and α uses ⟨√m⟩² = 0.78. Summed over the polar modes, α is 1.93, and with a mean phonon of 14 meV the length √(ħ/2mω) is 18.7 Å. The polaron is bound by 27.6 meV, and its mass is 1.1. Another valley at a point near k = (0.5, 0.34, −0.22), 0.07 eV further from the gap, is left out.", "Holes, at a point near k = (0.5, 0, −0.33): the conductivity mass is 1.2, and α uses ⟨√m⟩² = 1.4. Summed over the polar modes, α is 2.54, and with a mean phonon of 14 meV the length √(ħ/2mω) is 14.2 Å. The polaron is bound by 36.8 meV, and its mass is 2.3. With the band's anisotropy, the coupling is taken to add to the polaron's mass as α = 2.92 would in a round band. By direction and band, the masses run from about 0.68 to 2.8 or more, so one mass stands for them only roughly. Another valley at a point near k = (0.14, 0, 0), 0.05 eV further from the gap, is left out."]}, "run_times": {"this_property": ["r²SCAN DFPT Γ-point phonons, permittivity and Born charges with their ground state (34 atoms, 16 k-points, further k-points of its own for the field's response): 4.2 min on 16 vCPUs (AMD EPYC).", "r²SCAN DFPT Γ-point phonons with their ground state (34 atoms, 84 k-points): 9.8 min on 16 vCPUs (AMD EPYC).", "r²SCAN single point with band energies, 8 runs (34 atoms, 12 k-points): from 11 s (bands at 5 k-points) to 74 s (bands at 197 k-points) on 16 vCPUs (AMD EPYC), summing to 3.8 min.", "r²SCAN single point with band energies (34 atoms, 12 k-points, bands at 1 k-point): 20 s on 4 vCPUs (AMD EPYC).", "Together these used 4.8 vCPU-hours."]}}